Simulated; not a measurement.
{"formula": "CeAl(BO3)2", "space_group": "R-3", "property": "effective masses", "method": {"name": "r²SCAN+U without spin–orbit coupling or phonons, as the bare bands' conductivity masses, averaged over each edge's carriers at 300 K", "program": "The DFT code and BoltzTraP2 26.3.1"}, "notes": ["A carrier's mass is the harmonic mean over directions.", "The distance to the next band is the least at one k-point, among the states within 0.1 eV of the edge.", "A density-of-states mass is that of one band with both spins which would hold as many carriers.", "The moments are held in their order, which a real crystal may have lost at 300 K. Another order, even of nearly the same energy, can halve or double a heavy mass.", "Values are capped at 50 mₑ. A heavier mass is only rough, and the interpolation's noise can make it far too light.", "These masses can depend strongly on the U, and with the same U two codes differed by a quarter in one of our tests. Real carriers in such a crystal may hop as small polarons, which are left out.", "Coordinates of k are in the reciprocal axes of the conventional cell.", "The remaining notes are on the crystal's structure and ground state.", "In our tests on UO₂, CeO₂ and CeF₃, the gap in r²SCAN+U was about 1 to 3 eV too narrow (against the measured gaps in Chen and Kaltsoyannis, J. Phys. Chem. C 126, 11426, 2022; Lukens et al., Chemical Science, 2023; and Itoh et al., Journal of Luminescence, 2009).", "r²SCAN+U can choose the wrong magnetic order, or give one to a crystal that really has none."], "caution": "Some of these results are doubtful; see the notes after them.", "structure": {"cell": {"a": 4.785, "c": 15.755}, "sites": [["Ce", "3a", 0, 0, 0], ["Al", "3b", 0, 0, 0.5], ["B", "6c", 0, 0, 0.2345], ["O", "18f", 0.021, 0.415, 0.9049]], "relaxed_in": "r²SCAN+U (U = 1 eV on Ce)", "starting_structure": "a calculated one from the Alexandria database"}, "values": {"electron_mass_mₑ": 6.7, "electron_masses_by_direction_mₑ": {"in the ab plane": 7.7, "along c": 5.4}, "electron_density_of_states_mass_mₑ": 3.5, "effective_density_of_conduction_states_at_300_K_per_cm3": 1.6e+20, "conduction_bottom_at": "Γ", "distance_to_the_next_conduction_band_of_its_spin_eV": 0.12, "distance_to_the_conduction_bottom_of_the_other_spin_eV": 0.69, "hole_mass_mₑ": "over 50", "hole_masses_by_direction_mₑ": {"in the ab plane": "over 50", "along c": "over 50"}, "hole_density_of_states_mass_mₑ": 24, "effective_density_of_valence_states_at_300_K_per_cm3": 3e+21, "valence_top_at": "zone-boundary point k = (0, 0, 1.5)", "distance_to_the_next_valence_band_of_its_spin_eV": 2.52, "distance_to_the_valence_top_of_the_other_spin_eV": 2.54}, "ground_state": {"method": "r²SCAN+U", "program": "dft", "energy_above_hull_meV_per_atom": 7, "magnetic_order": "ferromagnetic", "kind_of_order_is_decided_in_this_method": false}, "notes_on_the_results": {"notes": ["The valence band comes within 0.02 eV of its top at Γ too.", "Holes, whose edge lies at the zone-boundary point k = (0, 0, 1.5): 77 mₑ in the ab plane and 670 along c, with a harmonic mean of 110. Their band comes within 0.02 eV of that edge at Γ, where the gap counts as direct. Their density-of-states mass, that of one band with both spins which would hold as many carriers as all their valleys do, is 24.3 mₑ. At the edge's own wavevector, the next band of its spin lies 2.76 eV lower. Among the states within 0.1 eV of the edge, that vertical distance falls to about 2.52 eV. The other spin's edge lies about 2.54 eV lower.", "The gap of these bands, 2.03 eV, is well under HSE06's, 4.57, so their edges may be other states than the real ones, or have other shapes.", "The conduction band may be cerium's 4f, which r²SCAN misplaces.", "The remaining notes are on the crystal's structure and ground state.", "The magnetic order is undecided, since the lowest states are too close to rank with confidence.", "The gap depends on the order: in r²SCAN+U and on the same k-points, another state, with opposed spins and no net moment, has a gap that is 0.10 eV wider."], "on_the_method": {"known_error": "We have no test on magnets or on bands as narrow as its electrons' and holes', whose masses depend strongly on the functional and the U, and whose real carriers often hop as small polarons."}}, "run_times": {"this_property": ["r²SCAN+U single point with band energies, 4 runs (10 atoms, 432 k-points, spin-polarised): from 10 s (bands at 68 k-points) to 30 s (bands at 320 k-points) on 16 vCPUs (Intel Xeon), summing to 78 s.", "BoltzTraP2, band interpolation and Boltzmann transport (10 atoms, 4 bands, 150 irreducible k-points): 5 s on 4 vCPUs (AMD EPYC).", "Together these used 21 vCPU-minutes."]}}